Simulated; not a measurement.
{"formula": "Rh4PtIn5", "space_group": "P4/mmm", "property": "electric field gradients and quadrupole couplings", "method": {"name": "r²SCAN", "program": "dft", "known_error": "These runs use's own PAW data, which differ from the ground state's."}, "notes": ["The gradients are for atoms at rest. Vzz is the tensor's principal value of largest size. A coupling is the size of eQVzz/h, for the isotope's tabulated quadrupole moment Q (Stone, IAEA, INDC(NDS)-0833, 2021). A site's number counts its element's sites in the structure's order.", "Spin–orbit coupling is left out, which can move the gradients at and beside Pt and In. In our tests it moved some heavy elements' by next to nothing, and Bi's in Bi₂Se₃ by over half.", "We haven't compared a gradient at Pt with measurement, so the known error doesn't cover it."], "structure": {"cell": {"a": 3.147, "c": 16.86}, "sites": [["Rh", "2g", 0, 0, 0.2049], ["Rh", "2g", 0, 0, 0.402], ["Pt", "1a", 0, 0, 0], ["In", "1d", 0.5, 0.5, 0.5], ["In", "2h", 0.5, 0.5, 0.1053], ["In", "2h", 0.5, 0.5, 0.3032]], "relaxed_in": "r²SCAN", "starting_structure": "a calculated one from the Alexandria database"}, "values": {"sites": {"Rh1": {"Vzz_1e21_V_per_m2": 1.93, "asymmetry": 0.0}, "Rh2": {"Vzz_1e21_V_per_m2": 1.3, "asymmetry": 0.0}, "Pt": {"Vzz_1e21_V_per_m2": 4.08, "asymmetry": 0.0, "Vzz_axis": "along c"}, "In1": {"Vzz_1e21_V_per_m2": -1.35, "asymmetry": 0.0, "isotope": "115In", "quadrupole_coupling_size_MHz": 25.2, "highest_NQR_line_MHz": 4.19}, "In2": {"Vzz_1e21_V_per_m2": -2.27, "asymmetry": 0.0, "isotope": "115In", "quadrupole_coupling_size_MHz": 42.3, "highest_NQR_line_MHz": 7.05}, "In3": {"Vzz_1e21_V_per_m2": -1.47, "asymmetry": 0.0, "isotope": "115In", "quadrupole_coupling_size_MHz": 27.4, "highest_NQR_line_MHz": 4.57}}}, "ground_state": {"method": "r²SCAN", "program": "dft", "energy_above_hull_meV_per_atom": 32, "magnetic_order": "none"}, "notes_on_the_results": {"notes": ["By Löwdin's projections in the DFT code, Pt's d orbitals hold 9.17 electrons, and dxy + dx²−y² − (dxz + dyz)/2 − dz² is −0.02, with z along the axis of Vzz. These counts move charge from anions to cations, so they compare only between sites with like neighbours, and to about 0.03 electron. A positive imbalance makes Vzz more positive, but uneven p orbitals, which aren't counted, often outweigh it.", "The gradient at Pt is what is left of large parts that cancel.", "At Rh1, Rh2, In1, In2 and In3, a coarser mesh of k-points may change the gradient by up to a quarter, or by 0.04 × 10²¹ V/m² where it is small."]}, "run_times": {"this_property": ["r²SCAN single point with electric field gradients (10 atoms, 2,352 k-points): 42 s on 4 vCPUs (Intel Xeon).", "r²SCAN single point with electric field gradients on a coarser k-mesh as a check (10 atoms, 1,176 k-points): 32 s on 4 vCPUs (Intel Xeon).", "r²SCAN single point (10 atoms, 484 k-points): 24 s on 4 vCPUs (AMD EPYC).", "Together these used 6.5 vCPU-minutes."]}}